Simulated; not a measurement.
{"formula": "BaMgInSn2", "space_group": "I-4m2", "property": "Bader charges", "method": {"name": "r²SCAN, with Bader's analysis of the density", "program": "our DFT code", "known_error": "In our tests on over 100 crystals, our DFT code's and VASP's mean charges of an element differed by 0.01 e in the median, and by about 0.3 e at most, in perchlorates, where our DFT code's match a calculation with all the electrons."}, "notes": ["A Bader charge is not an oxidation state: in a salt it's usually smaller, and in an alloy it also counts how the atoms share the space.", "Our own script averages the atoms' charges, and gives any maximum of the density on a bond between two like atoms of a non-metal or metalloid to those atoms.", "Electrons between the atoms, as in an electride, count as an atom's unless the density has a maximum there.", "The values leave out spin–orbit coupling.", "The remaining notes are on the crystal's structure and ground state.", "r²SCAN puts grey tin, the reference for Sn, about 0.1 eV per atom too far below white tin, the metal (against the real difference in Mehl et al., arXiv:2010.07168). So a metal's formation energy can be about 0.1 eV too high for each Sn atom, as our fit to measured intermetallics also finds, with a wide scatter. That changes its energy above the hull only where elemental Sn is a competing phase."], "structure": {"cell": {"a": 4.786, "c": 13.26}, "sites": [["Ba", "2a", 0, 0, 0], ["Mg", "2c", 0, 0.5, 0.25], ["In", "2d", 0, 0.5, 0.75], ["Sn", "4e", 0, 0, 0.384]], "relaxed_in": "r²SCAN", "starting_structure": "a calculated one from the Alexandria database"}, "values": {"mean_charges_e": {"Ba": 1.26, "Mg": 1.47, "In": -0.25, "Sn": -1.24}, "mean_basin_volumes_Å3": {"Ba": 30.1, "Mg": 8.5, "In": 31.0, "Sn": 41.1}}, "ground_state": {"method": "r²SCAN", "program": "our DFT code", "energy_above_hull_meV_per_atom": 21, "magnetic_order": "none"}, "run_times": {"this_property": ["Our DFT code, r²SCAN single point with Bader charges (5 atoms, 576 k-points): 15 s on 4 vCPUs (AMD EPYC)."]}}